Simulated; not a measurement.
{"formula": "Sr3CaPtO6", "space_group": "R-3c", "property": "band gap under pressure", "method": {"name": "r²SCAN, from cells of slightly less and more volume with the shape and atoms relaxed, at 0 K", "program": "dft", "known_error": "In our tests of r²SCAN on nine mostly stiff crystals without moments, the gap's dE/d ln V was on average 1.0 eV from the measured one and its dE/dP 7 meV per GPa, though a soft crystal's error per GPa can be many times that."}, "notes": ["The slopes leave out spin–orbit coupling, which can change them.", "The remaining notes are on the crystal's structure and ground state.", "In our tests on compounds of Rh, Ir, Pd, Pt or Au with oxygen or a halogen, the gap in r²SCAN was typically 30 to 50% narrower than HSE06's, which may itself be too wide."], "structure": {"cell": {"a": 9.733, "c": 11.504}, "sites": [["Sr", "18e", 0.3652, 0, 0.25], ["Ca", "6a", 0, 0, 0.25], ["Pt", "6b", 0, 0, 0], ["O", "36f", 0.0242, 0.1802, 0.3938]], "relaxed_in": "r²SCAN", "starting_structure": "a guess, made by putting other elements into another crystal's structure, and relaxing or resizing it with learned potentials"}, "values": {"gap_slope_with_pressure_meV_per_GPa": 13.3, "gap_slope_with_log_volume_eV": -1.49, "least_direct_gap_slope_with_log_volume_eV": -1.26, "hydrostatic_bulk_modulus_GPa": 112}, "ground_state": {"method": "r²SCAN", "program": "dft", "energy_above_hull_meV_per_atom": 0, "band_gap_eV": 2.83, "band_gap_with_spin_orbit_eV": 2.81, "magnetic_order": "none"}, "notes_on_the_results": {"notes": ["With 2% less and more volume (steps of 0.02 in ln V), and the shape and atoms relaxed, the pressure changes by +2.35 and −2.14 GPa, which is a bulk modulus of 112 GPa. Each 1% of volume changes a by 0.37% and c by 0.26%.", "The r²SCAN gap changes by +30 meV when squeezed and by −30 meV when stretched, so dE/d ln V is −1.49 eV and dE/dP is 13.3 meV per GPa.", "The least direct gap changes by +25 meV when squeezed and by −25 meV when stretched, so its dE/d ln V is −1.26 eV and its dE/dP is 11.2 meV per GPa."]}, "run_times": {"this_property": ["r²SCAN relaxation in a fixed cell, 5 runs (22 atoms, 128 k-points): from 13 s to 26 s (both of those: 2 steps) on 16 vCPUs, summing to 79 s.", "r²SCAN single point with band energies, 3 runs (22 atoms, 32 k-points): from 17 s (bands at 25 k-points) to 19 s (bands at 26 k-points) on 4 vCPUs (AMD EPYC), summing to 54 s.", "Together these used 25 vCPU-minutes."]}}